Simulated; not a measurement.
{"formula": "Cs3TmBi2Se6", "space_group": "C2/m", "property": "refractive index and optical absorption", "method": {"name": "r²SCAN+rVV10 by independent particles, moved to HSE06's gap, without excitons, local fields, phonons or spin–orbit coupling", "program": "Our DFT code (and our DFT code for the ground state's spin–orbit coupling)", "known_error": "We have no test with 4f electrons held in the core, and in our tests on 54 other crystals with direct gaps over 1.2 eV, it missed the refractive index measured below the gap by 3% on average."}, "notes": ["If p, d or f levels of Bi form a band edge, spin–orbit coupling mixes them, which can brighten a weak or forbidden transition, though not one that parity forbids. The 4f electrons of Tm are held in the core, so every transition from or to them is missing, and the real crystal can absorb light below these onsets.", "The onsets share the error of HSE06's gap. In our tests on 56 compounds of Tl, Pb or Bi, HSE06 without spin–orbit coupling missed the measured gap by 0.5 eV on average, and was usually too wide.", "Coordinates of k are in the reciprocal axes of the conventional cell.", "The remaining notes are on the crystal's structure and ground state.", "Tm is calculated as trivalent, with its 4f electrons held in the core, so their moment and levels are left out. Its PAW file is pslibrary's, regenerated with an added f projector that was set by agreement with VASP.", "Tm's empty 4f level may really lie below the conduction band, and narrow the gap.", "Without spin–orbit coupling, the gap in r²SCAN+rVV10 of a compound of Pb, Bi or Po can be far wider than the real one, as it is in PbTe and Bi₂Te₃.", "With spin–orbit coupling a gap in r²SCAN+rVV10 is usually too narrow, so it needn't be nearer the real one than the gap without."], "structure": {"cell": {"a": 7.389, "b": 12.793, "c": 8.658, "beta": 106.51}, "sites": [["Cs", "2a", 0, 0, 0], ["Cs", "4g", 0, 0.3293, 0], ["Tm", "2d", 0, 0.5, 0.5], ["Bi", "4h", 0, 0.1663, 0.5], ["Se", "4i", 0.2415, 0, 0.6912], ["Se", "8j", 0.2242, 0.3388, 0.6894]], "relaxed_in": "r²SCAN+rVV10", "starting_structure": "a calculated one from the Alexandria database"}, "values": {"refractive_index_at_long_wavelengths": 2.7, "electronic_permittivity": 7.3, "refractive_index_at_589_nm": 3.03, "refractive_index_at_589_nm_by_polarisation": {"perpendicular to the ab plane": 2.79, "along b": 3.15, "along a": 3.15}, "birefringence_at_long_wavelengths": 0.214, "birefringence_at_589_nm": 0.352, "abbe_number": null, "onset_of_direct_absorption_at_1_per_μm_eV": 2.85, "onset_above_band_gap_eV": 0.51, "onset_of_direct_absorption_at_10_per_μm_eV": 2.96, "direct_absorption_at_589_nm_per_μm": 0, "efficiency_of_an_ideal_solar_cell_0.5_μm_thick_by_direct_absorption_percent": 6.0}, "ground_state": {"method": "r²SCAN+rVV10", "program": "Our DFT code, and our DFT code for spin–orbit coupling", "energy_above_hull_meV_per_atom": 0, "magnetic_order_without_4f_moments": "none"}, "notes_on_the_results": {"notes": ["Every transition is moved up by 0.29 eV, which makes the least direct gap 2.37 eV, as in HSE06. The band gap in HSE06 is 2.34 eV, and without phonons nothing is absorbed between the two.", "The transition across r²SCAN+rVV10's least direct gap, at the zone-boundary point k = (0, 0, 0.5), is forbidden or nearly so: its Kane energy 2|p|²/m is under 0.01 eV. The first transition at that point whose mean Kane energy is 1 eV or more lies 0.62 eV higher.", "Direct absorption that is under 1 per μm, but can still matter in a thick piece, begins at the least direct gap of 2.37 eV.", "The polarisations' onsets lie close together: their spread, from where one reaches 1 per μm to where all do, is 0.02 eV.", "Up to 9 eV, the mean ε₂, smoothed by 0.1 eV, has peaks of 15 at 3.7 eV, 14 at 4.6 eV and 5.1 at 6.8 eV.", "The mean index rises by 0.3563 from 656 to 486 nm, for an Abbe number of 5.7, which doesn't count, since the crystal absorbs at or near those wavelengths.", "The mean indices, the absorption, its onsets and the efficiency are from n and k averaged over the three principal polarisations, whose permittivities are the eigenvalues of the complex tensor. The electronic permittivity is the mean of those eigenvalues in the static limit, and so needn't be the mean index squared.", "Sunlight (AM1.5G) offers 8.3 mA/cm² above the band gap of 2.34 eV, of which a film 500 nm thick on a mirror, with no reflection at its front, absorbs 3.2. With only the radiative loss of a perfect absorber with that gap, a film's efficiency would be 6.0%.", "Spin–orbit coupling, which is left out, narrows the least direct gap by an estimated 0.54 eV, and may move the onsets by as much. The absorption at 589 nm could then be much stronger. A solar cell's efficiency could be far from this one. That estimate is from r²SCAN's gaps with and without the coupling, in our DFT code.", "The remaining notes are on the crystal's structure and ground state.", "The earlier builds can't add it with PAW files that hold 4f electrons in the core. The two runs' gaps are 1.50 eV with the coupling and 2.05 eV without it, and the gap that is given adds that change to the ground state's own."]}, "run_times": {"this_property": ["Our DFT code, HSE06 single point with band energies (12 atoms, 3×3×3 k-mesh, bands at 6 k-points): 2.5 min on 16 vCPUs (Intel Xeon).", "Our DFT code, r²SCAN+rVV10 single point with independent-particle optics (12 atoms, 48 k-points, 155 bands, k·p interpolation between the k-points): 2.9 min on 4 vCPUs (Intel Xeon).", "Our DFT code, r²SCAN+rVV10 single point with independent-particle optics (12 atoms, 48 k-points, 1 k-point for the optics, 29 empty bands): 69 s on 4 vCPUs (Intel Xeon).", "Together these used 56 vCPU-minutes."]}}